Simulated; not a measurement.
{"formula": "Y6VO12", "space_group": "R-3", "property": "magnetic moments under pressure", "method": {"name": "r²SCAN, from cells of slightly less and more volume with the shape and atoms relaxed, at 0 K", "program": "dft", "known_error": "In our tests of r²SCAN on three strongly magnetic metals, the net moment's fall with pressure was within 12% of the measured one in two of them, but three times too small in YFe₂, and in 29 crystals whose d ln m/d ln V was 1 or more, another meta-GGA found no magnetic order in half, and typically differed by a factor of two in the rest."}, "notes": ["The remaining notes are on the crystal's structure and ground state.", "Without a U, r²SCAN can turn an insulating oxide or halide with moments into a metal.", "r²SCAN can give a metal moments that are too large, or that the real one lacks, and can choose the wrong order."], "caution": "Some of these results are doubtful; see the notes after them.", "structure": {"cell": {"a": 9.662, "c": 9.26}, "sites": [["Y", "18f", 0.0521, 0.2626, 0.6509], ["V", "3a", 0, 0, 0], ["O", "18f", 0.0377, 0.2252, 0.4023], ["O", "18f", 0.0424, 0.1847, 0.891]], "relaxed_in": "r²SCAN", "starting_structure": "a calculated one from the Alexandria database"}, "values": {"log_moment_slope_with_log_volume": 0.35, "hydrostatic_bulk_modulus_GPa": 162}, "ground_state": {"method": "r²SCAN", "program": "dft", "energy_above_hull_meV_per_atom": 99, "magnetic_order": "ferromagnetic"}, "notes_on_the_results": {"notes": ["With 2% less and more volume (steps of 0.02 in ln V), and the shape and atoms relaxed, in the same magnetic order, the pressure changes by +3.39 and −3.10 GPa, which is a bulk modulus of 162 GPa. Each 1% of volume changes a by 0.33% and c by 0.35%.", "The integral of the spin density's size, which is 0.06 μB per atom, changes by −0.62% when squeezed and by +0.78% when stretched, so d ln m/d ln V is 0.35. The net moment doesn't change.", "Its elastic constants didn't settle whether the structure is mechanically stable, and these results are for it with its symmetry kept.", "The remaining notes are on the crystal's structure and ground state.", "The ground state's Fermi level lies about 0.1 eV below a gap of about 2.1 eV, with 1 hole between them for every 19 atoms."]}, "run_times": {"this_property": ["r²SCAN relaxation in a fixed cell, 5 runs (19 atoms, 325 k-points, spin-polarised): from 22 s (1 step) to 50 s (4 steps) on 16 vCPUs (AMD EPYC), summing to 3.0 min."]}}